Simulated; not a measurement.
{"formula": "ZnGa2Te3S", "space_group": "P1", "property": "spin–orbit splittings at the band edges", "method": {"name": "r²SCAN with spin–orbit coupling", "program": "dft", "known_error": "In our tests on 11 semiconductors with no atom heavier than tellurium, r²SCAN's split-off energies were typically 5% under the measured ones (in Carrier and Wei, arXiv:cond-mat/0403409), while its gaps are usually too narrow, and its spin splittings have had only one test against measurement (Sakano et al., arXiv:1205.3005)."}, "notes": ["The bands, and so the gap, were made self-consistent with spin–orbit coupling, with no atom moved.", "Coordinates of k are in the reciprocal axes of the conventional cell.", "The remaining notes are on the crystal's structure and ground state.", "The gap in r²SCAN+rVV10 is typically 20 to 30% too narrow, by our tests.", "With spin–orbit coupling a gap in r²SCAN+rVV10 is usually too narrow, so it needn't be nearer the real one than the gap without."], "caution": "Some of these results are doubtful; see the notes after them.", "structure": {"cell": {"a": 5.817, "b": 5.843, "c": 6.986, "alpha": 114.53, "beta": 113.03, "gamma": 91.38}, "sites": [["Zn", "1a", 0, 0, 0], ["Ga", "1a", 0.5345, 0.5364, 0.0028], ["Ga", "1a", 0.7601, 0.3014, 0.5267], ["Te", "1a", 0.147, 0.1331, 0.7376], ["Te", "1a", 0.3871, 0.8898, 0.2806], ["Te", "1a", 0.9236, 0.4291, 0.2779], ["S", "1a", 0.6452, 0.6459, 0.7617]], "relaxed_in": "r²SCAN+rVV10", "starting_structure": "a calculated one from the Open Quantum Materials Database"}, "values": {"r²SCAN_gap_without_the_coupling_eV": 1.47, "r²SCAN_gap_with_the_coupling_eV": 1.28, "valence_top_at": "near k = (0.02, −0.01, 0)", "conduction_bottom_at": "near k = (0.49, 0.51, −0.5)", "valence_spin_splitting_meV": 15, "valence_spin_splitting_coefficient_α_eV_Å": 0.45, "conduction_spin_splitting_meV": 9, "conduction_spin_splitting_coefficient_α_eV_Å": 0.42}, "ground_state": {"method": "r²SCAN+rVV10", "program": "dft", "energy_above_hull_meV_per_atom": 29, "magnetic_order": "none"}, "notes_on_the_results": {"notes": ["Without the coupling, the valence edge at Γ has three levels within 357 meV. With it, the second pair of levels there lies 178 meV lower than the first, and the third 826 meV lower. The closest fit to one threefold level has a split-off energy of 676 meV. That doesn't count as a value, since levels so far apart may be unrelated, and fit by chance.", "Without the coupling, the conduction edge isn't a threefold level that lies clear of the other bands, so it gets no split-off energy.", "Spins at the valence edge: the band's two branches lie 15 meV apart. The edge lies 0.025 Å⁻¹ from Γ, where time reversal makes them meet, and 2.6 meV higher than the band there. Near Γ they part by 2αk, with a linear coefficient α of 0.45 eV Å roughly along [2 0 −1], 0.12 roughly along [0 3 1], and next to nothing at right angles to both. The edge's offset is partly in a direction with less splitting, and parts the levels only as 0.017 Å⁻¹ would at the largest α. The spins keep mostly to one axis, roughly along [1 0 1]. Their component along it makes up 100% of their squared length, with each direction of k weighted by its splitting squared. But the spin–orbit field that splits the branches keeps less to one axis than the spins do, since they follow it more fully along some axes than along others. The field's share, which is the largest α² over the sum of α² along α's three principal axes, is 93%, and counts as the overall share. Rashba's pattern makes up 48% of the spins' squared length, with the same weights.", "Spins at the conduction edge: the band's two branches lie 8.9 meV apart. The edge lies 0.012 Å⁻¹ from the zone-boundary point k = (0.5, 0.5, −0.5), where time reversal makes them meet, and 2.3 meV lower than the band there. Near that point they part by 2αk, with a linear coefficient α of 0.42 eV Å roughly along [1 −1 −1], 0.21 roughly along [1 2 0], and 0.07 at right angles to both. The spins mix Rashba's pattern with Dresselhaus's. Their component along any one axis makes up at most 79% of their squared length, with each direction of k weighted by its splitting squared. Rashba's pattern makes up 83% of the spins' squared length, with the same weights."]}, "run_times": {"this_property": ["r²SCAN single point (7 atoms, 4×4×4 k-mesh): 15 s on 4 vCPUs (AMD EPYC).", "r²SCAN single point (7 atoms, 240 k-points): 13 s on 16 vCPUs (AMD EPYC).", "r²SCAN single point with band energies (7 atoms, 4×4×4 k-mesh, bands at 196 k-points): 15 s on 16 vCPUs (AMD EPYC).", "r²SCAN single point with band energies (7 atoms, 4×4×4 k-mesh, bands at 30 k-points): 20 s on 4 vCPUs (AMD EPYC).", "r²SCAN+SOC single point with band energies (7 atoms, 4×4×4 k-mesh, with a search for the band edges over many further k-points): 35 s on 16 vCPUs (AMD EPYC).", "Together these used 19 vCPU-minutes."]}}